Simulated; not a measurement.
{"formula": "TiSe5", "space_group": "Cmcm", "property": "Raman spectrum", "method": {"name": "harmonic modes at Γ, from force constants by displacements in r²SCAN+rVV10", "program": "The DFT code, with our own scripts for the modes and their symmetries", "known_error": "In our tests on 8 metals, half of 23 measured Raman lines were met within 2.1%, but three were 13 to 15% off."}, "notes": ["Only a few kinds of bond are examined in naming a mode's motion, so it may also stretch others.", "The lines' areas aren't calculated.", "The k-points can move a metal's low modes far: in our tests a denser mesh raised one by half in one metal, and made a large imaginary one real in another."], "caution": "Some of these results are doubtful; see the notes after them.", "values": {"lines_allowed_by_symmetry": 18, "strongest_line_cm-1": null, "strongest_line_percent_of_area": null, "strongest_line_efficiency_1e-9_per_cm_per_sr": null, "total_efficiency_1e-9_per_cm_per_sr": null, "lines": [{"frequency_cm-1": 53, "symmetry": "Ag", "kinetic_energy_and_motion": "Se 86%"}, {"frequency_cm-1": 55, "symmetry": "B1g", "kinetic_energy_and_motion": "Se 86%"}, {"frequency_cm-1": 64, "symmetry": "B3g", "kinetic_energy_and_motion": "Se 96%"}, {"frequency_cm-1": 82, "symmetry": "B2g", "kinetic_energy_and_motion": "Se 100%"}, {"frequency_cm-1": 107, "symmetry": "B2g", "kinetic_energy_and_motion": "Se 100%; stretches Se–Se"}, {"frequency_cm-1": 111, "symmetry": "B3g", "kinetic_energy_and_motion": "Se 91%"}, {"frequency_cm-1": 132, "symmetry": "B1g", "kinetic_energy_and_motion": "Se 100%"}, {"frequency_cm-1": 136, "symmetry": "B3g", "kinetic_energy_and_motion": "Se 98%"}, {"frequency_cm-1": 168, "symmetry": "Ag", "kinetic_energy_and_motion": "Se 99%"}, {"frequency_cm-1": 169, "symmetry": "B1g", "kinetic_energy_and_motion": "Se 100%; stretches Se–Se"}, {"frequency_cm-1": 174, "symmetry": "Ag", "kinetic_energy_and_motion": "Se 98%"}, {"frequency_cm-1": 176, "symmetry": "B3g", "kinetic_energy_and_motion": "Se 99%"}, {"frequency_cm-1": 217, "symmetry": "Ag", "kinetic_energy_and_motion": "Se 97%; stretches Se–Se"}, {"frequency_cm-1": 236, "symmetry": "B3g", "kinetic_energy_and_motion": "Se 100%; stretches Se–Se"}, {"frequency_cm-1": 251, "symmetry": "B1g", "kinetic_energy_and_motion": "Ti 86%"}, {"frequency_cm-1": 285, "symmetry": "Ag", "kinetic_energy_and_motion": "Se 75%, Ti 25%; stretches Se–Se"}, {"frequency_cm-1": 296, "symmetry": "B3g", "kinetic_energy_and_motion": "Ti 83%, Se 17%"}, {"frequency_cm-1": 346, "symmetry": "Ag", "kinetic_energy_and_motion": "Ti 55%, Se 45%"}], "optical_modes_by_where_symmetry_allows_them": {"Raman": "6Ag + 4B1g + 2B2g + 6B3g", "infrared": "5B1u + 5B2u + 3B3u", "neither Raman nor infrared": "2Au"}}, "structure": {"cell": {"a": 3.565, "b": 13.451, "c": 12.183}, "sites": [["Ti", "4c", 0, 0.1819, 0.25], ["Se", "4c", 0, 0.8249, 0.25], ["Se", "8f", 0, 0.284, 0.0634], ["Se", "8f", 0, 0.4314, 0.6543]], "relaxed_in": "r²SCAN+rVV10", "starting_structure": "a calculated one, made by putting other elements into a structure from the Materials Project or the Crystallography Open Database and relaxing it with the learned potential PET-OMat"}, "ground_state": {"method": "r²SCAN+rVV10", "program": "dft", "energy_above_hull_meV_per_atom": 4, "magnetic_order": "none"}, "notes_on_the_results": {"notes": ["In r²SCAN+rVV10 the crystal has no gap, so any laser would be in resonance.", "In its harmonic spectrum, by frozen waves, a mode at Γ or on the zone's boundary is too soft, beside the calculation's noise, to be sure of its frequency or that it's real.", "The remaining notes are on the crystal's structure and ground state.", "The ground state's bands, in r²SCAN+rVV10, touch or overlap only slightly, and that functional can close a real gap."]}, "run_times": {"this_property": ["r²SCAN+rVV10 finite-difference Γ-point phonons with their ground state (12 atoms, 324 k-points): 10 min on 16 vCPUs (AMD EPYC)."]}}